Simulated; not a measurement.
{"formula": "Pr2SnS5", "space_group": "Pbam", "property": "phonon spectrum", "method": {"name": "harmonic phonons by finite displacements in r²SCAN", "program": "Our DFT code for the forces and phonopy 4.13 for the interpolation, with our own scripts for the force constants and sums", "known_error": "In our tests of r²SCAN on insulators without moments, the highest optical frequency at Γ, without any longitudinal shift, was typically 1.3% from the measured one (91 crystals) and the entropy at 298 K 1.2% (62), with nine in ten within about 6 and 4%, but one soft polar mode was 30% too low."}, "notes": ["The force constants are from frozen waves at 8 distinct wavevectors, on a superlattice that is at least 7 Å across. The softest waves were calculated again with more k-points.", "The sums over the modes are given whether or not the crystal survives to each temperature, and leave out anharmonicity and thermal expansion.", "The sums also lack the part of the 4f electrons that are held in the core.", "An instability between the calculated wavevectors could be missed, as could a weak one to a uniform strain.", "The Debye temperature is that of a Debye spectrum with the same mean frequency, and can lie far from the usual one, which rests on the sound waves.", "Wavevectors q are in the reciprocal axes of the conventional cell.", "Our tests of these vibrations against measurement had no crystal with a partly filled 4f shell in the core.", "The values leave out spin–orbit coupling.", "The remaining notes are on the crystal's structure and ground state.", "Pr is calculated as trivalent, with its 4f electrons held in the core, so their moment and levels are left out. Its PAW file is pslibrary's, regenerated with an added f projector that was set by agreement with VASP.", "The ground state's values with spin–orbit coupling are our DFT code's without it, plus the changes that VASP finds in r²SCAN, since our DFT code can't add it with our PAW files that hold 4f electrons in the core."], "caution": "Some of these results are doubtful; see the notes after them.", "structure": {"cell": {"a": 7.935, "b": 11.381, "c": 3.97}, "sites": [["Pr", "4g", 0.0603, 0.3293, 0], ["Sn", "2b", 0, 0, 0.5], ["S", "2d", 0, 0.5, 0.5], ["S", "4g", 0.1811, 0.0776, 0], ["S", "4h", 0.1532, 0.8017, 0.5]], "relaxed_in": "r²SCAN", "starting_structure": "a measured one from the Crystallography Open Database"}, "values": {"has_imaginary_modes": false, "highest_frequency_cm-1": 340, "optical_frequencies_at_gamma_cm-1": [36, 49, 70, 72, 81, 81, 90, 90, 94, 106, 107, 112, 125, 128, 136, 146, 158, 165, 166, 188, 190, 190, 194, 194, 196, 216, 229, 231, 232, 233, 234, 240, 247, 248, 264, 268, 281, 283, 288, 291, 295, 307, 313, 315, 334], "frequencies_at_zone_boundary_cm-1": {"q = (0, 1/2, 0)": [22, 22, 46, 46, 70, 70, 76, 76, 80, 80, 88, 88, 101, 101, 106, 106, 150, 150, 154, 154, 157, 157, 190, 190, 196, 196, 197, 197, 230, 230, 231, 231, 238, 238, 244, 244, 259, 259, 282, 282, 291, 291, 293, 293, 310, 310, 333, 333], "q = (1/2, 0, 0)": [26, 26, 58, 58, 67, 67, 77, 77, 84, 84, 99, 99, 100, 100, 115, 115, 126, 126, 152, 152, 176, 176, 190, 190, 192, 192, 195, 195, 216, 216, 224, 224, 248, 248, 251, 251, 255, 255, 282, 282, 292, 292, 295, 295, 308, 308, 326, 326], "q = (1/2, 1/2, 1/2)": [58, 58, 75, 75, 79, 79, 94, 94, 98, 98, 111, 111, 129, 129, 143, 143, 151, 151, 157, 157, 171, 171, 178, 178, 215, 215, 219, 219, 220, 220, 235, 235, 236, 236, 239, 239, 261, 261, 274, 274, 291, 291, 296, 296, 308, 308, 315, 315], "q = (1/2, 1/2, 0)": [59, 59, 60, 60, 68, 68, 68, 68, 86, 86, 95, 95, 97, 97, 100, 100, 135, 135, 155, 155, 172, 172, 189, 189, 192, 192, 193, 193, 216, 216, 227, 227, 246, 246, 251, 251, 265, 265, 266, 266, 292, 292, 307, 307, 307, 307, 325, 325], "q = (1/2, 0, 1/2)": [59, 59, 75, 75, 79, 79, 91, 91, 99, 99, 106, 106, 136, 136, 144, 144, 151, 151, 158, 158, 169, 169, 177, 177, 215, 215, 215, 215, 222, 222, 232, 232, 239, 239, 243, 243, 259, 259, 273, 273, 289, 289, 298, 298, 308, 308, 315, 315], "q = (0, 0, 1/2)": [63, 64, 75, 75, 78, 79, 87, 90, 98, 100, 102, 115, 121, 142, 143, 151, 152, 152, 153, 159, 164, 167, 169, 175, 208, 209, 216, 220, 226, 227, 230, 233, 236, 241, 252, 257, 260, 263, 277, 277, 280, 289, 289, 293, 294, 301, 322, 329], "q = (0, 1/2, 1/2)": [64, 64, 77, 77, 77, 77, 94, 94, 95, 95, 107, 107, 130, 130, 149, 149, 150, 150, 156, 156, 170, 170, 170, 170, 210, 210, 222, 222, 228, 228, 228, 228, 238, 238, 249, 249, 266, 266, 276, 276, 287, 287, 289, 289, 297, 297, 325, 325]}, "dispersion_cm-1": {"(ζ, 0, 0)": {"ζ = 0": [0, 0, 0, 36, 49, 70, 72, 81, 81, 90, 90, 94, 106, 107, 112, 125, 128, 136, 146, 158, 165, 166, 188, 190, 190, 194, 194, 196, 216, 229, 231, 232, 233, 234, 240, 247, 249, 264, 268, 281, 283, 288, 291, 295, 307, 313, 315, 334], "ζ = 1/4*": [17, 17, 32, 49, 59, 72, 75, 76, 80, 86, 93, 99, 105, 107, 114, 123, 124, 132, 149, 155, 169, 175, 189, 189, 191, 192, 195, 196, 218, 220, 222, 229, 237, 244, 246, 248, 261, 264, 264, 283, 284, 291, 294, 298, 303, 312, 321, 332], "ζ = 1/2": [26, 26, 58, 58, 67, 67, 77, 77, 84, 84, 99, 99, 100, 100, 115, 115, 126, 126, 152, 152, 176, 176, 190, 190, 192, 192, 195, 195, 216, 216, 224, 224, 248, 248, 251, 251, 255, 255, 282, 282, 292, 292, 295, 295, 308, 308, 326, 326]}, "(0, ζ, 0)": {"ζ = 0": [0, 0, 0, 36, 49, 70, 72, 81, 81, 90, 90, 94, 106, 107, 112, 125, 128, 136, 146, 158, 165, 166, 188, 190, 190, 194, 194, 196, 216, 229, 231, 232, 233, 234, 240, 247, 249, 264, 268, 281, 283, 288, 291, 295, 307, 313, 315, 334], "ζ = 1/4*": [12, 20, 24, 46, 60, 63, 74, 80, 81, 85, 95, 95, 100, 104, 106, 114, 138, 147, 149, 157, 162, 162, 189, 193, 193, 195, 196, 196, 229, 229, 231, 232, 235, 236, 239, 246, 246, 267, 274, 281, 285, 288, 292, 295, 308, 310, 320, 340], "ζ = 1/2": [22, 22, 46, 46, 70, 70, 76, 76, 80, 80, 88, 88, 101, 101, 106, 106, 150, 150, 154, 154, 157, 157, 190, 190, 196, 196, 197, 197, 230, 230, 231, 231, 238, 238, 244, 244, 259, 259, 282, 282, 291, 291, 293, 293, 310, 310, 333, 333]}, "(0, 0, ζ)": {"ζ = 0": [0, 0, 0, 36, 49, 70, 72, 81, 81, 90, 90, 94, 106, 107, 112, 125, 128, 136, 146, 158, 165, 166, 188, 190, 190, 194, 194, 196, 216, 229, 231, 232, 233, 234, 240, 247, 249, 264, 268, 281, 283, 288, 291, 295, 307, 313, 315, 334], "ζ = 1/4*": [53, 53, 58, 63, 75, 82, 91, 95, 98, 102, 108, 109, 119, 121, 122, 135, 136, 138, 143, 146, 164, 164, 165, 177, 211, 211, 215, 216, 217, 229, 231, 233, 240, 247, 251, 253, 256, 257, 260, 277, 280, 285, 292, 298, 300, 309, 314, 318], "ζ = 1/2": [63, 64, 75, 75, 78, 79, 87, 90, 98, 100, 102, 115, 121, 142, 143, 151, 152, 152, 153, 159, 164, 167, 169, 175, 208, 209, 216, 220, 226, 227, 230, 233, 236, 241, 252, 257, 260, 263, 277, 277, 280, 289, 289, 293, 294, 301, 322, 329]}}, "density_of_states": {"bin_width_cm-1": 20, "percent_of_modes": [0, 1, 3, 8, 9, 6, 6, 8, 7, 3, 6, 11, 9, 5, 9, 6, 2]}, "mean_frequency_cm-1": 186, "mean_frequency_by_element_cm-1": {"Pr": 109, "Sn": 131, "S": 228}, "debye_temperature_of_the_mean_frequency_K": 356, "widest_gap_cm-1": 0, "zero_point_energy_meV_per_atom": 34.6, "vibrational_free_energy_meV_per_atom": {"50 K": 34, "100 K": 31, "200 K": 13, "298 K": -15, "600 K": -144, "1000 K": -373}, "vibrational_entropy_J_per_K_mol_atoms": {"50 K": 3.3, "100 K": 10.4, "200 K": 22.9, "298 K": 31.8, "600 K": 48.5, "1000 K": 61.1}, "isochoric_heat_capacity_J_per_K_mol_atoms": {"50 K": 6.4, "100 K": 14.4, "200 K": 21.1, "298 K": 23.1, "600 K": 24.5, "1000 K": 24.8}, "isochoric_specific_heat_at_298_K_J_per_g_K": 0.329, "mean_on_site_force_constant_N_per_m": {"Pr": 118, "Sn": 153, "S": 106}, "rms_displacement_along_one_axis_at_298_K_Å": null, "rms_displacement_along_one_axis_at_0_K_Å": null, "rms_displacement_by_axis_at_298_K_Å": null}, "ground_state": {"method": "r²SCAN", "program": "our DFT code", "energy_above_hull_meV_per_atom": 0, "magnetic_order_without_4f_moments": "none"}, "notes_on_the_results": {"notes": ["With so small a gap the electrons are smeared by 0.15 eV, as a metal's are, which can put some of them across it.", "The band gap in r²SCAN is too small for Born charges, so the LO–TO splitting is left out near Γ, and the top of each band of modes may be too low. So may the highest frequency, and any gap between the bands may be too wide or not be real.", "No mode is imaginary at the wavevectors that were calculated. Between them the interpolation dips to 15i cm⁻¹ in a few modes, which is probably its own error. Calculated directly at q = (1/6, 1/6, 0), where it gave 15i, the lowest mode is 18 cm⁻¹.", "The zone's boundary is listed only where a wave doubles the cell. The softest mode there has 65% of its kinetic energy on Pr, 23% on S and 12% on Sn, and moves the atoms mostly along a. Pr moves furthest.", "The spectrum has no gap wider than 6 cm⁻¹.", "The displacements are unsettled and may be far off, and the sums at 50 to 200 K are less sure than the rest, since they rest on the longest waves, which the interpolation makes too soft.", "The dispersion's lines are in the reciprocal axes of the conventional cell, and run from Γ up to the wave that doubles the primitive cell. A point with * is interpolated, which is least sure for the lowest branches, and can make a real mode imaginary. On a superlattice under 10 Å across, a low mode with * can be off by half or more, as one was in our test of HfVGe. Here the interpolation may well make the lowest modes too soft. Without the LO–TO splitting, its longitudinal modes may be too low at ζ = 0, and any interpolated point is less sure.", "The remaining notes are on the crystal's structure and ground state.", "The ground state's band edges weren't searched for again with spin–orbit coupling, so its gap with that may be too wide.", "In r²SCAN, a gap as narrow as this crystal's is often half the real one, or less."]}, "run_times": {"this_property": ["Our DFT code, r²SCAN single point, 2 runs (16 atoms): 31 s (128 k-points) and 39 s (144 k-points) on 4 vCPUs (AMD EPYC).", "Our DFT code, r²SCAN single point, 106 runs: from 18 s (16 atoms, 128 k-points) to 5.3 min (96 atoms, 24 k-points) on 16 vCPUs, summing to 2.2 h.", "phonopy, phonon spectrum and thermal properties from given force constants (16 atoms): 2 s on 4 vCPUs (AMD EPYC).", "phonopy, phonon density of states from given force constants (16 atoms): 2 s on 4 vCPUs (AMD EPYC).", "phonopy, phonon dispersion from given force constants (16 atoms): 2 s on 4 vCPUs (AMD EPYC).", "Together these used 36 vCPU-hours."]}}